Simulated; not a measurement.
{"title": "On bare amorphous HfO₂, WCl₆ converts the oxide: one Hf atom leaves with Cl ligands, and the rest of the reagent stays", "sort": "conversion", "process": "A model of a step in thermal atomic layer etching. Materials and reagents are varied systematically, so this pair needn't be a known or workable etch.", "surface": "bare amorphous HfO₂. The reacting atom is one of the top Hf atoms, chosen for its low coordination. It starts with 5 O as neighbours.", "notation": "Each energy is that of its equation's right side less the left, so it's negative where energy is released. What isn't in square brackets is a gas.", "series": [{"series": "On oxides, WCl₆ converts the oxide: a metal atom leaves with Cl ligands, and the rest of the reagent stays", "what_changes": "the surface", "here": "bare amorphous HfO₂"}, {"series": "On bare amorphous HfO₂, a reagent converts the oxide: one Hf atom leaves with Cl ligands, and the rest of the reagent stays", "what_changes": "the reagent", "here": "WCl₆"}], "method": {"slab": "The slab was cut from a glass that the learned potential PET-MAD-S 1.6 quenched from the melt, and that r²SCAN+rVV10 relaxed to zero stress. Its lower part is held, and carries three split water molecules. That potential placed the water, and annealed the slab, and r²SCAN+rVV10 then chose among several forms. For this record DFT relaxed all but the 49 held atoms of the slab's 93 (Hf₂₈H₆O₅₉), in a periodic cell of 11.05 by 10.82 Å at 92° (1.19 nm²) that is 30 Å high.", "dft": "Plane-wave PAW DFT in our DFT code, with a cutoff of 570 eV (around which the plane waves fade out), the Γ point alone, Gaussian smearing of 0.02 eV and a dipole correction. Each gas is one molecule in a box, at the same cutoff. Structures were converged on r²SCAN+rVV10's own forces, to 0.03 eV/Å unless a doubt says otherwise, by our optimiser, in which a learned potential only chooses the next point. Each energy is then a single point with a search for lower electronic states, magnetic ones included. The values in HSE06-D3(BJ), rev-vdW-DF2, RPBE and ωB97M-V are such single points on r²SCAN+rVV10's structures, and not those methods' own minima or saddles. RPBE has no dispersion term, so can put a state that dispersion binds, as it does a large adsorbed molecule, far too high.", "search": "Each changed surface was searched with the potential PET-MAD-S 1.6, learned from r²SCAN without spin, with D3(BJ) added, in 576 relaxations from random starts, short hot dynamics, ligands placed anew and hops of anions. Only forms in which every ligand is whole and bonded to some metal atom or the new centre, and no other metal atom has moved by over 1.6 Å, were counted. Those counts include a deeper search, from new starts and with more moves of anions, for the surface with 1 W in place of its Hf atom, and 2 Cl adsorbed. Molecules' shapes and spins were searched with the learned potential OrbMol-v2. DFT relaxed the lowest one or few of each, and its own lowest is given. A lower form may exist."}, "known_errors": ["This sort of step hasn't been checked against measurements on surfaces.", "A search with twice the effort and another seed led DFT to a form of one of the changed surfaces over 0.1 eV lower in 11 of 46 repeated cases (by up to 1.33 eV). Those repeats were made without any deeper search. On halides, slabs with 1.5 to 2.1 times the atoms changed 12 cases' energies by 0.076 eV on average (2.1% of their mean size), and by at most 0.22. VASP, on the same structures and where it found the same total moments, changed 26 cases' energies by 0.035 eV on average (1.3% of their mean size), and by at most 0.18. A finer k-mesh changed 24 cases' energies by 0.007 eV on average (0.2% of their mean size), and by at most 0.08.", "With two or more ligands on the atom, one search alone can miss a far lower form. ", "Molecules and crystals passed our check of the changes between like cases, against measured or tabulated enthalpies, which include the vibrations that these energies lack. r²SCAN+rVV10's mean errors, with their shares of the enthalpies' mean size, were 0.17 eV (5%) for 19 sublimations of halides, 0.10 eV (9%) for 13 gaseous dimers and adducts, 0.31 eV (33%) for 9 gas reactions that each exchange two to four F for Cl (half of it from InF₃ alone) and 0.33 eV (35%) for 4 reactions that form gaseous acetylacetonates. In the first two groups its values mostly lie above the enthalpies. On r²SCAN+rVV10's structures the four shares were 4, 8, 50 and 52% in HSE06-D3(BJ); 11, 10, 39 and 46% in rev-vdW-DF2; 43, 42, 41 and 53% in RPBE; 4, 5, 35 and 24% in ωB97M-V.", "Energies are electronic ones, extrapolated to no smearing, with no zero-point, thermal or entropy terms and no spin–orbit coupling. They hold for this slab and coverage, and the slab's size wasn't varied for this case.", "These are differences between minima. No barrier was calculated, nor any decomposition of the ligands, and each gas is the one written molecule, though some would condense or form larger ones.", "A conversion counts from the free reagent and the bare surface, so it includes the binding of all that stays. The merely adsorbed reagent may lie far lower, so a negative value doesn't show that the oxide is etched."], "doubts": ["This is one patch of 1.2 nm² of one glass, whose sites differ from each other and from other patches'."], "values": [{"quantity": "energy of the conversion", "definition": "[the starting surface] + WCl₆ → [the surface with 1 W in place of its Hf atom, and 2 Cl adsorbed] + HfCl₄", "eV": {"r²SCAN+rVV10": -3.42, "HSE06-D3(BJ)": -3.66, "rev-vdW-DF2": -2.99, "RPBE": -2.82, "ωB97M-V": -3.9}, "agreement": "The 4 methods with dispersion agree on the sign, and span 0.91 eV, or 27% of r²SCAN+rVV10's value. RPBE, without dispersion, has the same sign as r²SCAN+rVV10."}], "notes": ["In the converted surface, 1 of the surface's own O has changed site. That state's energy includes this, on which the methods can differ much."], "states": {"about": "All of these are r²SCAN+rVV10's, unless a key names another method. An atom's number is its place in the cell, and a bonded neighbour is any atom within about 1.3 times the sum of the covalent radii. A slab's gap and edges are those of the whole thin slab at its k-points, surface states and underside included, so they aren't the material's own. Where a molecule has no bound empty level, its LUMO is a state of its box. The dipole is the whole cell's, and is positive where its positive end is on top. Numbers differ from state to state. Positions are those of the reacting atom, its ligands and their bonded neighbours, or of the atoms around a vacancy, with the vacuum along +z.", "each": [{"state": "the starting surface", "formula": "Hf₂₈H₆O₅₉", "bonded_neighbours_Å": {"Hf84": "O68 2.01, O83 2.01, O54 2.02, O81 2.06, O78 2.22"}, "bonds_that_tie_it_to_the_surface_Å": {"Hf84": [2.01, 2.01, 2.02, 2.06, 2.22]}, "bader_charges_e": {"Hf84": 2.67}, "gap_eV": {"r²SCAN+rVV10": 4.29, "HSE06-D3(BJ)": 5.35}, "band_edges_from_the_vacuum_eV": {"r²SCAN+rVV10": {"highest_filled": -7.09, "lowest_empty": -2.8}, "HSE06-D3(BJ)": {"highest_filled": -7.79, "lowest_empty": -2.43}}, "dipole_e_Å": -0.37, "positions_Å": "O54 0.50 6.81 13.90; O68 3.05 8.14 14.26; O78 0.85 4.96 15.83; O81 3.36 5.31 15.56; O83 0.99 8.44 15.93; Hf84 1.97 6.80 15.29"}, {"state": "WCl₆", "formula": "WCl₆", "bonded_neighbours_Å": {"W1": "Cl2 2.29, Cl6 2.29, Cl4 2.29, Cl7 2.29, Cl5 2.29, Cl3 2.29"}, "bader_charges_e": {"W1": 2.55, "Cl7": -0.42}}, {"state": "the surface with 1 W in place of its Hf atom, and 2 Cl adsorbed", "formula": "Hf₂₇WH₆O₅₉Cl₂", "other_starts_relaxed_by_dft_lie_higher_by_eV": [0.0, 0.43, 0.65, 0.83, 0.87, 0.87], "bonded_neighbours_Å": {"W93": "O83 1.68, O81 1.86, O78 1.93, O68 1.99, O82 2.07, O54 2.51"}, "bonds_that_tie_it_to_the_surface_Å": {"W93": [1.86, 1.93, 1.99, 2.07, 2.51]}, "ligands'_bonds_to_metal_atoms_Å": ["Cl: Cl94–Hf64 2.62, Cl94–Hf74 2.57", "Cl: Cl95–Hf79 2.37"], "bader_charges_e": {"W93": 3.03, "Cl94": -0.68, "Cl95": -0.65, "sum over the ligands": -1.33}, "gap_eV": {"r²SCAN+rVV10": 3.3, "HSE06-D3(BJ)": 4.38}, "band_edges_from_the_vacuum_eV": {"r²SCAN+rVV10": {"highest_filled": -7.86, "lowest_empty": -4.56}, "HSE06-D3(BJ)": {"highest_filled": -8.57, "lowest_empty": -4.19}}, "dipole_e_Å": -0.87, "positions_Å": "O54 0.44 6.88 13.84; Hf64 2.30 10.08 14.73; O68 3.10 8.09 14.28; Hf74 4.83 12.13 16.27; O78 1.15 5.23 15.70; Hf79 1.85 3.10 15.21; O81 3.65 5.62 15.09; O82 1.09 8.48 15.72; O83 2.80 7.06 17.12; W93 2.28 6.79 15.55; Cl94 3.10 10.47 17.19; Cl95 1.65 2.94 17.56"}, {"state": "HfCl₄", "formula": "HfCl₄", "bonded_neighbours_Å": {"Hf1": "Cl5 2.30, Cl4 2.30, Cl2 2.30, Cl3 2.30"}, "bader_charges_e": {"Hf1": 2.39, "Cl2": -0.6, "Cl3": -0.6, "Cl4": -0.6, "Cl5": -0.6}, "homo_lumo_gap_eV": {"r²SCAN+rVV10": 5.88, "HSE06-D3(BJ)": 6.82}, "positions_Å": "Hf1 7.74 7.34 7.63; Cl2 6.15 6.39 6.27; Cl3 7.35 9.60 7.80; Cl4 7.63 6.39 9.72; Cl5 9.83 6.98 6.74"}]}, "run_times": ["r²SCAN+rVV10 relaxation in our DFT code, with the learned potential PET-MAD choosing the steps, 8 runs (93 to 95 atoms): 36 to 1,083 s each on 16 vCPUs (AMD EPYC, Intel Xeon).", "r²SCAN+rVV10 single point in our DFT code, with a search for lower electronic states, 8 runs (93 to 95 atoms): 97 to 337 s each on 16 vCPUs (AMD EPYC, Intel Xeon).", "search for low forms with the learned potential PET-MAD and D3(BJ), 4 runs (95 to 96 atoms): 1,976 to 3,347 s each on 16 vCPUs (AMD EPYC, Intel Xeon).", "search for low forms with the learned potential PET-MAD and D3(BJ) (93 atoms): 1,671 s on 32 vCPUs (AMD EPYC).", "rev-vdW-DF2 single point in our DFT code, with a search for lower electronic states, 2 runs (93 to 95 atoms): 45 to 100 s each on 16 vCPUs (AMD EPYC, Intel Xeon).", "RPBE single point in our DFT code, with a search for lower electronic states, 2 runs (93 to 95 atoms): 38 to 58 s each on 16 vCPUs (AMD EPYC).", "HSE06-D3(BJ) single point in our DFT code, with a search for lower electronic states (93 atoms): 17 s on one H200.", "ωB97M-V single point in our DFT code, with a search for lower electronic states (93 atoms): 49 s on one H200.", "search for a molecule's low forms with the learned potential OrbMol-v2, 2 runs (5 to 7 atoms): 9 to 17 s each on 8 vCPUs (Intel Xeon).", "r²SCAN+rVV10 relaxation of a molecule in our DFT code, with the learned potential OrbMol-v2 choosing the steps, 2 runs (5 to 7 atoms): 17 to 18 s each on 16 vCPUs (AMD EPYC).", "r²SCAN+rVV10 single point of a molecule in our DFT code, with a search for lower electronic states, 2 runs (5 to 7 atoms): 41 to 52 s each on 8 vCPUs (AMD EPYC).", "rev-vdW-DF2 single point of a molecule in our DFT code, with a search for lower electronic states, 2 runs (5 to 7 atoms): 23 to 26 s each on 8 vCPUs (AMD EPYC).", "RPBE single point of a molecule in our DFT code, with a search for lower electronic states, 2 runs (5 to 7 atoms): 12 s each on 8 vCPUs (AMD EPYC).", "HSE06-D3(BJ) single point of a molecule in our DFT code, with a search for lower electronic states (7 atoms): 8 s on one H200.", "ωB97M-V single point of a molecule in our DFT code, with a search for lower electronic states, 2 runs (5 to 7 atoms): 16 to 18 s each on one H200.", "HSE06-D3(BJ) single point in our DFT code, with a search for lower electronic states (95 atoms): 751 s on 16 vCPUs (Intel Xeon).", "ωB97M-V single point in our DFT code, with a search for lower electronic states (95 atoms): 3,020 s on 16 vCPUs (Intel Xeon).", "HSE06-D3(BJ) single point of a molecule in our DFT code, with a search for lower electronic states (5 atoms): 12 s on one H100."]}